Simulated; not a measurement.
{"formula": "Ti2Zn2In", "space_group": "Cmmm", "property": "electric field gradients and quadrupole couplings", "method": {"name": "r²SCAN", "program": "dft", "known_error": "In our tests on 74 crystals, none a known magnet or with a U, 83 quadrupole couplings lay typically 10% from the measured ones, but small ones can be far off, and in four salts with nearly degenerate d orbitals Fe's Mössbauer splittings were mostly 1.6 to 3 times too large."}, "notes": ["The gradients are for atoms at rest. Vzz is the tensor's principal value of largest size. A coupling is the size of eQVzz/h, for the isotope's tabulated quadrupole moment Q (Stone, IAEA, INDC(NDS)-0833, 2021).", "Spin–orbit coupling is left out, which can move the gradients at and beside In. In our tests it moved some heavy elements' by next to nothing, and Bi's in Bi₂Se₃ by over half.", "The gradients are those of the magnetic state, whose order, uneven filling of the orbitals or slight distortion can give a site a gradient or an asymmetry that the structure's symmetry forbids. Where it makes a site's atoms differ, the largest is given. An NQR line leaves out the hyperfine field of that order, which would split it."], "caution": "Some of these results are doubtful; see the notes after them.", "structure": {"cell": {"a": 4.211, "b": 13.232, "c": 2.969}, "sites": [["Ti", "4i", 0, 0.1173, 0], ["Zn", "4j", 0, 0.2963, 0.5], ["In", "2c", 0.5, 0, 0.5]], "relaxed_in": "r²SCAN", "starting_structure": "a calculated one from the Alexandria database"}, "values": {"sites": {"Ti": {"Vzz_1e21_V_per_m2": -3.96, "asymmetry": 0.55, "isotope": "49Ti", "quadrupole_coupling_size_MHz": 23.7, "highest_NQR_line_MHz": 4.91}, "Zn": {"Vzz_1e21_V_per_m2": 3.8, "asymmetry": 0.7, "isotope": "67Zn", "quadrupole_coupling_size_MHz": 11.2, "highest_NQR_line_MHz": 3.11}, "In": {"Vzz_1e21_V_per_m2": -9.2, "asymmetry": 0.99, "isotope": "115In", "quadrupole_coupling_size_MHz": 172, "highest_NQR_line_MHz": 26.2}}}, "ground_state": {"method": "r²SCAN", "program": "dft", "energy_above_hull_meV_per_atom": 41, "magnetic_order": "antiferromagnetic", "kind_of_order_is_decided_in_this_method": false}, "notes_on_the_results": {"notes": ["By Löwdin's projections, In's p orbital along the axis of Vzz holds 1.07 electrons, and the two across it 0.93 each on average. These counts move charge from anions to cations, so they compare only between sites with like neighbours, and to about 0.03 electron. In our tests an imbalance of under 0.2 electron followed the gradient poorly.", "At Ti and Zn, a coarser mesh of k-points may change the gradient by up to a quarter, or by 0.04 × 10²¹ V/m² where it is small.", "Where the asymmetry is near 1, Vzz's sign and axis say little.", "The remaining notes are on the crystal's structure and ground state.", "The magnetic order is undecided, since the lowest states are too close to rank with confidence. Only some starts reach its moments, and DFT often gives such a metal moments that the real one lacks, so this one's may not be real."]}, "run_times": {"this_property": ["r²SCAN single point with electric field gradients, 2 runs (5 atoms, spin-polarised): 84 s (2,304 k-points) and 2.7 min (4,800 k-points) on 16 vCPUs (AMD EPYC).", "r²SCAN single point (5 atoms, 1,080 k-points, spin-polarised): 2.7 min on 4 vCPUs (AMD EPYC).", "Together these used 76 vCPU-minutes."]}}